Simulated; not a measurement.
{"step": "H in the O vacancy → the vacancy + H on a nearby anion, in a cell of charge +1", "site": "a vacancy of O", "place": "2.0 Å into the amorphous HfO₂ from interface 1, amorphous In₂O₃ under amorphous HfO₂", "stack": "amorphous HfO₂ on amorphous In₂O₃", "series": ["the reactions of one O vacancy (at O224, a vacancy of O) in a stack of amorphous HfO₂ on amorphous In₂O₃, by the reagent", "the step H in the O vacancy → the vacancy + H on a nearby anion, in a cell of charge +1, at the O vacancy of amorphous HfO₂ in a stack of amorphous HfO₂ on amorphous In₂O₃, by its depth at interface 1, amorphous In₂O₃ under amorphous HfO₂"], "model": "The clean cell has 250 atoms and is 11.0 × 11.0 Å in the plane. It repeats 14 Å of amorphous In₂O₃ and 12 Å of amorphous HfO₂, with no vacuum. The periodic stack has 14 Å of amorphous In₂O₃ and 12 Å of amorphous HfO₂, with two abrupt interfaces and no hydrogen. Both glasses were melted and quenched together, with walls to keep their cations from mixing, on the learned potential NEP89, and then annealed on the learned potential PET-MAD, while a restraint kept the layers from polarising along the normal. This one was chosen from 8 that r²SCAN relaxed, by their energies, gaps, built-in fields and odd coordinations. r²SCAN aged it by keeping whichever of 420 local disturbances lowered it without ordering the glass further, and relaxed its atoms and its period at a fixed area. It is one model of many possible local structures.", "method": "Plane-wave PAW DFT in our DFT code, with waves that fade out about a cutoff of 510 eV and end at 561, the one k-point (¼, ¼, ¼) and 0.01 eV of Gaussian smearing. A model of springs sketched routes for this step, with its possible partners and the sides from which they meet. A learned potential followed those, and proposed 4 routes. The meta-GGA r²SCAN took a single point at each one's top, and relaxed the ends of the lowest 3, with all atoms free in a fixed lattice. It ran a climbing-image nudged elastic band of five inner images on 1 of them. The screened hybrid HSE06 then relaxed that route's ends and band again. The values in the double range-separated hybrid HISS are single points on HSE06's structures. A charge's periodic images are removed by this study's own solution of Komsa and Pasquarello's model for layered dielectrics. A band edge is the bulk's in the same functional, lined up by the potential in its layer. Every functional's start, top and end were solved with a search for lower electronic states. This is one step at one site of one model, and another mechanism can be lower. The energies have no vibrations, tunnelling or temperature.", "known_errors": "Against 10 measured activation energies of H₂'s reaction with dangling bonds and of the H's loss, with zero-point terms, HSE06 was 0.35 eV off on average (16% of their size). That missed our marks, but beat predicting no change between like cases. The others' mean misses were: HISS 0.36 eV (17%), r²SCAN 0.39 eV (18%). At the Si and Ge of a channel, its barriers counted from H₂ in the gas were on average 0.33 eV too low (21%), and its energies to free an H atom 0.48 eV too high (18%). Some of the measured barriers count from H₂ dissolved in the oxide, which could move that first error by 0.1 eV (6%) either way. Those are all in Si, SiGe, SiC or SiO₂, and no other material's, passivant's or step's energy was checked. In 162 cases drawn at random, a wider search from another seed found a top over 0.1 eV lower in r²SCAN for 11, by up to 1.05 eV (65% of its barrier). In 124 cases, VASP's r²SCAN barrier on the same structures differed by 0.01 eV on average (0.9%).", "notes": ["In r²SCAN another route's end, with the products placed otherwise, lies 0.51 eV under this one's, so the barrier from there is that much higher."], "conventions": "The reaction energy is the end's less the start's. Each is this route's own local minimum, with the reactants or the products side by side, and their lowest form can lie well under it. Atoms keep their numbers in the clean stack, but for added ones and the site's own H, which follow those, and z runs across the layers. Each near atom is given in one periodic image, so a bond may cross the cell's edge. An IAO charge is an atom's charge in our DFT code's intrinsic atomic orbitals. This thin cell's gap is wider than the bulk's, so it can hold a carrier on atoms that it would leave in a thick layer.", "bonds_in_HSE06": {"broken": ["In31–H251", "O129–Hf131", "Hf145–H251", "Hf149–O219", "Hf149–H251", "Hf169–O183"], "formed": ["Hf139–O220", "Hf169–O218", "O197–H251"]}, "barrier_eV": {"HSE06": 1.54, "HISS": 1.74, "r²SCAN": 1.54}, "reverse_barrier_eV": {"HSE06": 1.01, "HISS": 1.14, "r²SCAN": 0.88}, "reaction_energy_eV": {"HSE06": 0.54, "HISS": 0.6, "r²SCAN": 0.67}, "agreement_of_the_functionals": {"spread_of_the_barrier": "0.20 eV, or 13% of HSE06's barrier", "all_give_the_reaction_energy_one_sign": true}, "paths": {"HSE06": {"distance_along_it_angstrom": [0.0, 0.55, 1.1, 1.68, 2.35, 3.08, 3.78], "uncorrected_energy_eV": [0.0, 0.02, 0.04, 0.44, 1.56, 0.66, 0.54], "lengths_angstrom": {"In31–H251": [1.87, 1.87, 1.87, 1.9, 2.26, 2.89, 3.27], "O129–Hf131": [2.4, 2.66, 2.89, 2.91, 2.93, 2.97, 3.12], "Hf139–O220": [3.15, 2.97, 2.68, 2.57, 2.48, 2.34, 2.3], "Hf139–H251": [3.07, 3.17, 3.2, 2.86, 2.53, 2.54, 2.63], "Hf145–H251": [2.42, 2.46, 2.46, 2.44, 2.63, 2.99, 3.12], "Hf149–O219": [2.64, 2.9, 3.0, 2.92, 2.96, 3.06, 3.24], "Hf149–H251": [2.37, 2.26, 2.26, 2.58, 2.81, 3.06, 3.25], "Hf169–O183": [2.37, 2.65, 2.98, 3.07, 3.13, 3.2, 3.25], "Hf169–O218": [3.25, 3.11, 2.98, 2.93, 2.88, 2.74, 2.65], "O197–H251": [2.73, 2.76, 2.69, 2.2, 1.39, 0.97, 0.96]}}, "r²SCAN": {"distance_along_it_angstrom": [0.0, 0.79, 1.47, 2.23, 2.63, 3.11, 3.6], "uncorrected_energy_eV": [0.0, 0.05, 0.37, 1.56, 0.99, 0.73, 0.67], "lengths_angstrom": {"In31–H251": [1.88, 1.88, 1.89, 2.27, 2.62, 2.99, 3.25], "O129–Hf131": [2.46, 2.78, 2.85, 2.87, 2.89, 2.94, 3.06], "Hf139–O220": [3.2, 2.88, 2.63, 2.52, 2.43, 2.36, 2.34], "Hf139–H251": [3.06, 3.19, 2.9, 2.52, 2.48, 2.58, 2.64], "Hf145–H251": [2.41, 2.48, 2.43, 2.63, 2.83, 3.02, 3.11], "Hf149–O219": [2.72, 3.01, 2.89, 2.93, 2.97, 3.05, 3.21], "Hf149–H251": [2.37, 2.22, 2.54, 2.82, 2.96, 3.11, 3.23], "Hf169–O183": [2.35, 2.81, 3.02, 3.09, 3.14, 3.19, 3.22], "Hf169–O218": [3.24, 3.01, 2.89, 2.83, 2.77, 2.65, 2.6], "O197–H251": [2.72, 2.75, 2.29, 1.38, 1.0, 0.97, 0.97]}}}, "hydrogen's_vibrations_in_r²SCAN": {"moving_atoms_with_all_others_held": ["H251"], "harmonic_modes_per_cm": {"start": [761, 867, 1394], "top": ["1383i", 870, 1063], "end": [539, 798, 3591]}, "zero_point_energy_to_add_eV": {"barrier": {"H": -0.068, "D": -0.048}, "reverse_barrier": {"H": -0.186, "D": -0.131}, "reaction_energy": {"H": 0.118, "D": 0.084}}}, "rates": {"about": "Estimates as (kT/h) exp(−barrier/kT), with any zero-point term above, and with no entropy or tunnelling. They are for atoms that already lie as at that end, so the supply of a reactant isn't in them. A barrier under 0.15 eV has none, nor has a path with no top between its ends, or an end that is held or that lies over a dip. The isotope ratio is from the harmonic partition functions of the modes above. An error of 0.1 eV is a factor of 18 at 125 °C, and of 6 at 400 °C.", "forward at 125 °C": {"log10_per_second": {"HSE06": -5.7, "HISS": -8.2, "r²SCAN": -5.7}, "spread_in_decades": 2.5, "rate_over_that_with_D_for_every_moving_H": 1.9}, "forward at 400 °C": {"log10_per_second": {"HSE06": 2.1, "HISS": 0.6, "r²SCAN": 2.1}, "spread_in_decades": 1.5, "rate_over_that_with_D_for_every_moving_H": 1.6}, "reverse at 125 °C": {"log10_per_second": {"HSE06": 2.5, "HISS": 0.8, "r²SCAN": 4.1}, "spread_in_decades": 3.3, "rate_over_that_with_D_for_every_moving_H": 5.4}, "reverse at 400 °C": {"log10_per_second": {"HSE06": 7.0, "HISS": 6.0, "r²SCAN": 8.0}, "spread_in_decades": 2.0, "rate_over_that_with_D_for_every_moving_H": 2.8}}, "electrons_in_HSE06": {"gap of amorphous In₂O₃, eV": 2.04, "start": {"iao_charges": {"H251": -0.24, "Hf145": 1.58, "In31": 1.03, "Hf139": 1.61, "Hf149": 1.53, "O197": -0.74}}, "top": {"iao_charges": {"H251": 0.11, "Hf145": 1.53, "In31": 0.72, "Hf139": 1.62, "Hf149": 1.47, "O197": -0.76}, "localised orbitals over the valence edge of amorphous In₂O₃": [{"eV": 1.48, "spin": "both", "filling": 1.0, "largest_shares": {"H251": 0.26, "In31": 0.15, "O197": 0.14, "O191": 0.07}}]}, "end": {"iao_charges": {"H251": 0.37, "Hf145": 1.52, "In31": 0.49, "Hf139": 1.64, "Hf149": 1.42, "O197": -0.73}, "localised orbitals over the valence edge of amorphous In₂O₃": [{"eV": 1.96, "spin": "both", "filling": 1.0, "largest_shares": {"In31": 0.32, "O191": 0.08, "Hf149": 0.08, "O190": 0.07}}]}}, "ends_in_HSE06": {"start": [{"atom": "H251", "bonds_angstrom": {"In31": 1.871, "Hf149": 2.367, "Hf145": 2.415}, "bond_angles_degrees": [93.5, 98.9, 156.3]}, {"atom": "Hf145", "bonds_angstrom": {"O207": 1.984, "O204": 2.02, "O191": 2.022, "O231": 2.04, "O68": 2.241, "H251": 2.415}}, {"atom": "In31", "bonds_angstrom": {"H251": 1.871, "O237": 2.063, "O190": 2.092, "O56": 2.111, "O191": 2.152}}, {"atom": "Hf139", "bonds_angstrom": {"O197": 1.97, "O107": 2.044, "O237": 2.059, "O113": 2.079, "O243": 2.314, "O250": 2.38}}, {"atom": "Hf149", "bonds_angstrom": {"O190": 2.02, "O243": 2.026, "O93": 2.049, "O95": 2.093, "O218": 2.144, "H251": 2.367, "O219": 2.644}}, {"atom": "O197", "bonds_angstrom": {"Hf139": 1.97, "Hf141": 1.974}, "bond_angles_degrees": [110.3]}], "end": [{"atom": "H251", "bonds_angstrom": {"O197": 0.963}}, {"atom": "Hf145", "bonds_angstrom": {"O191": 1.997, "O207": 2.007, "O231": 2.023, "O204": 2.03, "O68": 2.243}}, {"atom": "In31", "bonds_angstrom": {"O237": 2.113, "O56": 2.204, "O191": 2.225, "O190": 2.274}, "bond_angles_degrees": [77.6, 85.2, 90.3, 97.0, 112.4, 171.0]}, {"atom": "Hf139", "bonds_angstrom": {"O237": 1.988, "O107": 2.055, "O113": 2.06, "O197": 2.096, "O220": 2.3, "O243": 2.316, "O250": 2.818}}, {"atom": "Hf149", "bonds_angstrom": {"O190": 1.969, "O243": 2.021, "O93": 2.031, "O95": 2.112, "O218": 2.202}}, {"atom": "O197", "bonds_angstrom": {"H251": 0.963, "Hf139": 2.096, "Hf141": 2.168}, "bond_angles_degrees": [109.4, 113.0, 118.7]}]}, "near_atoms_in_HSE06_angstrom": {"start": {"H251": [-0.82, 0.57, 0.33], "O197": [1.4, -0.91, -0.21], "In31": [-2.09, 0.97, -0.99], "O243": [-1.17, -2.05, 0.11], "Hf139": [0.22, -1.52, -1.66], "Hf145": [0.58, 2.53, 0.11], "O237": [-1.3, -0.33, -2.38], "Hf149": [-2.25, -0.96, 1.44], "O204": [1.75, 1.42, 1.33], "O191": [-0.68, 2.52, -1.48], "O95": [-1.16, -0.2, 3.05], "O207": [-0.8, 2.89, 1.5], "O183": [3.35, -0.85, 1.58], "Hf141": [2.62, -2.37, 0.34], "O190": [-3.31, -0.54, -0.23], "O107": [1.47, -0.6, -2.99], "Hf134": [2.06, 0.4, 3.01], "O218": [-2.95, 1.02, 1.88], "Hf166": [3.67, 0.91, 0.42], "O250": [2.02, -3.07, -1.62], "O113": [-0.55, -3.42, -2.0], "O245": [1.25, -3.93, 0.55], "O174": [4.21, -0.06, -1.32], "O219": [-1.49, -2.77, 3.21], "O220": [-0.79, -1.92, -4.62], "Hf131": [-4.35, 2.4, 1.33], "O129": [-5.39, 0.27, 0.9], "Hf169": [5.4, -0.65, 2.74]}, "top, those over 0.1 Å from the start": {"H251": [0.0, 0.0, 0.0], "O197": [1.03, -0.85, -0.38], "In31": [-1.87, 0.99, -0.8], "O243": [-1.27, -2.11, 0.06], "Hf139": [0.07, -1.55, -2.0], "O237": [-1.38, -0.22, -2.43], "O204": [1.85, 1.6, 1.43], "O191": [-0.58, 2.61, -1.49], "O183": [2.9, -0.78, 1.41], "Hf141": [2.46, -2.33, 0.24], "O218": [-3.12, 0.95, 1.98], "O250": [1.94, -3.07, -1.69], "O113": [-0.63, -3.5, -2.03], "O219": [-1.39, -2.92, 3.38], "O220": [-0.74, -1.91, -4.31], "Hf131": [-4.29, 2.49, 1.34], "O129": [-5.54, -0.12, 0.89], "Hf169": [5.65, -0.64, 2.89]}, "end, those over 0.1 Å from the start": {"H251": [0.76, -0.54, 0.25], "O197": [1.2, -0.96, -0.5], "In31": [-1.89, 1.09, -0.76], "O243": [-1.24, -1.99, -0.07], "Hf139": [-0.13, -1.48, -2.03], "O237": [-1.47, -0.08, -2.47], "Hf149": [-2.31, -0.89, 1.24], "O191": [-0.52, 2.68, -1.51], "O95": [-1.24, -0.28, 2.96], "O183": [2.84, -0.85, 1.39], "Hf141": [2.59, -2.45, 0.23], "O190": [-3.46, -0.48, -0.3], "O218": [-3.29, 0.91, 2.07], "Hf166": [3.68, 0.81, 0.46], "O250": [2.06, -3.21, -1.67], "O174": [4.11, -0.12, -1.34], "O219": [-1.32, -2.99, 3.5], "O220": [-0.8, -1.89, -4.19], "Hf131": [-4.3, 2.51, 1.34], "O129": [-5.63, -0.28, 0.88], "Hf169": [5.71, -0.64, 2.89]}}, "run_times": ["r²SCAN relaxation in our DFT code (250 atoms): 114 s on 16 vCPUs (AMD EPYC).", "r²SCAN single point with a search for lower states in our DFT code, 4 runs (250 atoms): 163 to 317 s each on 32 vCPUs (AMD EPYC).", "sketches of the reaction's routes from a model of springs: 8 s on 2 vCPUs (AMD EPYC).", "searches for saddles and their ends with a learned potential, and not DFT (250 atoms): 56 s on one shared H100.", "r²SCAN single point in our DFT code, 4 runs (250 atoms): 83 to 108 s each on 16 vCPUs (AMD EPYC).", "r²SCAN relaxation of a reaction's end in our DFT code, 6 runs (250 atoms): 274 to 510 s each on 16 vCPUs (AMD EPYC).", "r²SCAN elastic band in our DFT code (250 atoms): 735 s on 32 vCPUs (AMD EPYC).", "HSE06 relaxation in our DFT code (250 atoms): 29 s on one H200.", "HSE06 single point with a search for lower states in our DFT code, 4 runs (250 atoms): 55 to 68 s each on one H200.", "HSE06 relaxation of a reaction's end in our DFT code, 2 runs (250 atoms): 26 to 27 s each on one H200.", "HSE06 elastic band in our DFT code (250 atoms): 128 s on one H200.", "HISS single point with a search for lower states in our DFT code, 4 runs (250 atoms): 83 to 108 s each on one H200.", "r²SCAN displacements of hydrogen in our DFT code, 3 runs (250 atoms): 345 to 381 s each on 16 vCPUs (AMD EPYC)."]}